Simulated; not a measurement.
{"formula": "Ag6TeF12", "space_group": "R-3", "property": "relaxed structure and formation energy", "method": {"name": "r²SCAN", "program": "dft", "known_error": "On oxides and halides in our tests, it missed measured formation enthalpies by 0.07 eV per atom and volumes by 1% on average. Its competing phases and elements may have used any of our builds. Put on one zero, their energies agreed within 0.13 meV per atom in nine of ten, but about one magnetic run in fifty ended in another state."}, "notes": ["A learned potential took the relaxation's first steps, and DFT finished it. No distortion of lower symmetry was looked for, except any that an order of spins or orbitals brings, so the crystal may be unstable against one.", "The values with spin–orbit coupling rest on a further run, with no atom moved and the spins started along c. All the others leave it out.", "The hull is built from a list of measured and predicted phases of these elements, in the same method. Most of those were relaxed by a learned potential and then loosely by DFT, which in a few left the potential's cell as it was.", "In our tests the cohesive energies of 22 transition metals missed by 0.4 eV per atom on average, and a compound carries its elements' errors in proportion.", "The states at the Fermi level are averaged over about 0.1 eV.", "A label such as F1 counts that element's sites, in the structure's order.", "The formation energy is relative to fcc Ag, trigonal Te and F₂ molecules.", "Our list of phases has no other structure of this formula, so none was compared.", "Without a U, r²SCAN can turn an insulating oxide or halide with moments into a metal.", "r²SCAN can give a metal moments that are too large, or that the real one lacks, and can choose the wrong order."], "structure": {"cell": {"a": 10.251, "c": 9.715}, "sites": [["Ag", "18f", 0.036, 0.246, 0.643], ["Te", "3a", 0, 0, 0], ["F", "18f", 0.0154, 0.231, 0.399], ["F", "18f", 0.0511, 0.185, 0.8796]], "relaxed_in": "r²SCAN", "before_relaxation": {"source": "a calculated one from the Alexandria database", "space_group": "R-3", "cell": {"a": 10.52, "c": 9.842}, "sites": [["Ag", "18f", 0.0345, 0.2446, 0.6438], ["Te", "3a", 0, 0, 0], ["F", "18f", 0.0119, 0.2307, 0.3998], ["F", "18f", 0.0464, 0.1788, 0.8789]]}}, "values": {"formation_energy_eV_per_atom": -1.464, "energy_above_hull_meV_per_atom": 73, "cohesive_energy_eV_per_atom": 3.05, "band_gap_eV": 0.0, "states_at_fermi_level_per_eV_per_atom": 0.38, "unenhanced_sommerfeld_coefficient_mJ_per_K2_per_mol_of_atoms": 0.91, "density_g_per_cm3": 5.65, "volume_Å3_per_atom": 15.51, "magnetic_order": "ferromagnetic", "kind_of_order_is_decided_in_this_method": true, "net_moment_μB_per_formula_unit": 2.0, "formation_energy_with_spin_orbit_eV_per_atom": -1.46, "band_gap_with_spin_orbit_eV": 0.0, "states_at_fermi_level_with_spin_orbit_per_eV_per_atom": 0.39, "dimensions_of_bonding": 3, "is_polar": false, "nearest_neighbours_Å": {"Te–F": 2.06, "Ag–F": 2.21}, "neighbours": {"Ag": "7 F at 2.21 to 2.84 Å", "Te": "6 F at 2.06 Å [TeF₆ octahedron]", "F1": "4 Ag at 2.21 to 2.51 Å", "F2": "1 Te at 2.06 Å and 3 Ag (1 at 2.41, 1 at 2.73 and 1 at 2.84 Å)"}, "shortest_distances_of_other_pairs_Å": {"Ag–Ag": 3.64}, "lowest_mixture_of_other_formulas": [{"formula": "AgF", "space_group": "P6_3/mmc", "share_of_atoms": 0.632, "formation_energy_eV_per_atom": -1.159, "structure_is_from": "our own calculations"}, {"formula": "TeF6", "space_group": "Pnma", "share_of_atoms": 0.368, "formation_energy_eV_per_atom": -2.186, "structure_is_from": "the Materials Project"}], "energy_above_that_mixture_meV_per_atom": 73}, "notes_on_the_results": {"notes": ["Through its 7 F, Ag shares edges with 8 Ag and 1 Te, and corners with 2 Ag and 1 Te. Through its 6 F, Te shares edges with 6 Ag, and corners with 6 Ag.", "The AgF in the mixture lies 20 meV per atom below a measured form, which is in space group Fm-3m (COD 9008598).", "Its Fermi level lies about 0.3 eV below a gap of about 2.2 eV, with 2 holes between them for every 19 atoms."]}, "run_times": {"relaxation_and_ground_state": ["The learned potential PET-MAD, first guess at the structure, which DFT may not use (19 atoms): 8 s on 4 vCPUs (AMD EPYC).", "r²SCAN single point, 2 runs (19 atoms): 10 s (81 k-points, light settings) and 13 s (54 k-points, spin-polarised) on 4 vCPUs (AMD EPYC).", "r²SCAN single point, 10 runs (spin-polarised): from 6 s (19 atoms, 81 k-points, light settings) to 67 s (38 atoms, 50 k-points, light settings) on 16 vCPUs (AMD EPYC), summing to 3.4 min.", "r²SCAN relaxation (19 atoms, 162 k-points, spin-polarised, 6 steps): 17 s on 16 vCPUs (AMD EPYC).", "r²SCAN single point with band energies, 2 runs (19 atoms, 324 k-points, spin-polarised): 26 s (bands at 22 k-points) and 40 s (bands at 138 k-points) on 16 vCPUs (AMD EPYC).", "r²SCAN single point with density of states (19 atoms, 81 k-points, 648-point k-mesh for the density of states, spin-polarised): 23 s on 16 vCPUs (AMD EPYC).", "r²SCAN+SOC single point with density of states (19 atoms, 81 k-points, 648-point k-mesh for the density of states): 78 s on 16 vCPUs (AMD EPYC).", "Together these used 1.8 vCPU-hours."]}}